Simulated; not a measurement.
{"formula": "ZrMnFe", "space_group": "Amm2", "property": "relaxed structure and formation energy", "method": {"name": "r²SCAN", "program": "dft", "known_error": "On magnetic metals in our tests, it missed measured formation enthalpies by 0.08 eV per atom and volumes by 2% on average. Its competing phases and elements may have used any of our builds. Put on one zero, their energies agreed within 0.13 meV per atom in nine of ten, but about one magnetic run in fifty ended in another state."}, "notes": ["A learned potential took the relaxation's first steps, and DFT finished it. No distortion of lower symmetry was looked for, except any that an order of spins or orbitals brings, so the crystal may be unstable against one.", "The hull is built from a list of measured and predicted phases of these elements, in the same method. Most of those were relaxed by a learned potential and then loosely by DFT, which in a few left the potential's cell as it was.", "In our tests the cohesive energies of 22 transition metals missed by 0.4 eV per atom on average, and a compound carries its elements' errors in proportion.", "The states at the Fermi level are averaged over about 0.1 eV.", "A label such as Zr1 counts that element's sites, in the structure's order.", "The formation energy is relative to ω-Zr (lower in r²SCAN than its usual form), antiferromagnetic δ-Mn (lower in r²SCAN than its usual form) and ferromagnetic bcc Fe.", "The relaxed crystal is itself among the listed phases, one from the Materials Project.", "r²SCAN puts the magnetic metals Cr, Fe and Co too low in energy beside many of their compounds, so one that has been made can seem unstable, most of all where that element is among its competing phases. In our tests, the formation energies of CoSb, Co₂P, Zr₂Co, HfCo₂, FeGe, FeSi and Cr₃Si lay about 0.1 to 0.2 eV per atom above measured ones, but those of Pt's alloys with Cr or Fe (CrPt₃, FePt, FePt₃ and Fe₃Pt) lay about as far below.", "r²SCAN can give a metal moments that are too large, or that the real one lacks, and can choose the wrong order.", "r²SCAN's large moments on Mn made several metals' volumes over 5% too large in our tests."], "caution": "Some of these results are doubtful; see the notes after them.", "structure": {"cell": {"a": 8.276, "b": 5.062, "c": 8.956}, "sites": [["Zr", "4c", 0.1929, 0, 0], ["Zr", "4c", 0.3164, 0, 0.3341], ["Mn", "2a", 0, 0, 0.4936], ["Mn", "2b", 0.5, 0, 0.8351], ["Mn", "4d", 0, 0.2485, 0.2452], ["Fe", "4c", 0.254, 0, 0.665], ["Fe", "4e", 0.5, 0.249, 0.5851]], "relaxed_in": "r²SCAN", "before_relaxation": {"source": "a calculated one from the Materials Project", "space_group": "Amm2", "cell": {"a": 8.164, "b": 4.947, "c": 8.619}, "sites": [["Zr", "4c", 0.1872, 0, 0], ["Zr", "4c", 0.314, 0, 0.3332], ["Mn", "2a", 0, 0, 0.4971], ["Mn", "2b", 0.5, 0, 0.8325], ["Mn", "4d", 0, 0.246, 0.251], ["Fe", "4c", 0.2458, 0, 0.6663], ["Fe", "4e", 0.5, 0.2496, 0.5831]]}}, "values": {"formation_energy_eV_per_atom": -0.143, "energy_above_hull_meV_per_atom": 43, "cohesive_energy_eV_per_atom": 4.67, "band_gap_eV": 0.0, "states_at_fermi_level_per_eV_per_atom": 0.6, "unenhanced_sommerfeld_coefficient_mJ_per_K2_per_mol_of_atoms": 1.41, "density_g_per_cm3": 7.15, "volume_Å3_per_atom": 15.63, "magnetic_order": "ferrimagnetic", "kind_of_order_is_decided_in_this_method": true, "net_moment_μB_per_formula_unit": 2.9, "dimensions_of_bonding": 3, "is_polar": true, "nearest_neighbours_Å": {"Fe–Fe": 2.5, "Mn–Mn": 2.52, "Mn–Fe": 2.54, "Zr–Mn": 2.94}, "neighbours": {"Zr1": "7 Mn (1 at 2.94, 4 at 2.99 and 2 at 3.06 Å), 5 Fe (2 at 2.94, 2 at 2.97 and 1 at 3.04 Å) and 4 Zr (2 at 3.11, 1 at 3.16 and 1 at 3.19 Å)", "Zr2": "5 Mn (2 at 2.95, 1 at 2.98 and 2 at 3.01 Å), 7 Fe (2 at 2.98, 4 at 2.99 and 1 at 3.01 Å) and 4 Zr (1 at 3.04, 2 at 3.11 and 1 at 3.16 Å)", "Mn1 and Mn3": "4 Mn at 2.52 to 2.59 Å, 2 Fe at 2.56 to 2.60 Å and 6 Zr at 2.98 to 3.06 Å [icosahedron]", "Mn2": "6 Fe (2 at 2.54 and 4 at 2.57 Å) and 6 Zr (2 at 2.94 and 4 at 2.95 Å) [icosahedron]", "Fe1": "2 Fe at 2.50 Å, 4 Mn (1 at 2.54, 2 at 2.56 and 1 at 2.60 Å) and 6 Zr at 2.97 to 3.04 Å [icosahedron]", "Fe2": "4 Fe (2 at 2.50, 1 at 2.52 and 1 at 2.54 Å), 2 Mn at 2.57 Å and 6 Zr (2 at 2.94, 2 at 2.98 and 2 at 2.99 Å) [icosahedron]"}, "lowest_mixture_of_other_formulas": [{"formula": "ZrFe2", "space_group": "Fd-3m", "share_of_atoms": 0.5, "formation_energy_eV_per_atom": -0.199, "structure_is_from": "the Materials Project"}, {"formula": "ZrMn2", "space_group": "P6_3/mmc", "share_of_atoms": 0.5, "formation_energy_eV_per_atom": -0.171, "structure_is_from": "the Materials Project"}], "energy_above_that_mixture_meV_per_atom": 43}, "notes_on_the_results": {"notes": ["Another structure of this formula, one from Alexandria in space group Imma, lies 11 meV per atom above the crystal.", "In its magnetic order, a distortion strains the crystal by up to 1.0% and shifts atoms by up to 0.05 Å, which is averaged out in the structure that is given."]}, "run_times": {"relaxation_and_ground_state": ["The learned potential PET-OMat, first guess at the structure, which DFT may not use (12 atoms): 12 s on 4 vCPUs (AMD EPYC).", "r²SCAN single point (12 atoms, 75 k-points, spin-polarised): 2.6 min on 4 vCPUs (Intel Xeon Platinum 8259CL).", "r²SCAN single point, 17 runs (12 atoms, 256 k-points, spin-polarised, light settings): 36 s to 8.8 min each on 16 vCPUs, summing to 76 min.", "r²SCAN relaxation (12 atoms, 256 k-points, spin-polarised, 9 steps): 7 s on one H100 GPU.", "r²SCAN relaxation, 3 runs (12 atoms, 240 k-points, spin-polarised, 6 steps): 45 s to 2.1 min each on 16 vCPUs, summing to 3.8 min.", "r²SCAN single point, 17 runs (spin-polarised): from 24 s (12 atoms, 256 k-points, light settings) to 2.9 min (24 atoms, 128 k-points, light settings) on 4 vCPUs, summing to 20 min.", "r²SCAN single point, 37 runs (spin-polarised): from 15 s (12 atoms, 256 k-points, light settings) to 2.2 min (24 atoms, 128 k-points, light settings) on 16 vCPUs, summing to 27 min.", "r²SCAN single point (12 atoms, 256 k-points, spin-polarised, light settings): 4 s on one H100 GPU.", "r²SCAN single point, with its SCF unconverged, 2 runs (12 atoms, 256 k-points, spin-polarised, light settings): 7.0 to 9.6 min each on 4 vCPUs.", "r²SCAN single point with band energies (12 atoms, 480 k-points, bands at 376 k-points, spin-polarised): 1.8 min on 16 vCPUs (AMD EPYC).", "Together these used 32 vCPU-hours and 11 s of an H100."]}}